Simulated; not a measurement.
{"formula": "MgCdSe2", "space_group": "R3m", "property": "surface energy and band edges", "of": {"face": "(1 0 -1 4)", "terminations": ["half a plane of MgCd, with 2 Se at 1.51 Å beneath it as cut", "half a plane of MgCd, with 2 Se at 1.50 Å beneath it as cut"]}, "method": {"name": "r²SCAN+rVV10 on a slab, with HSE06 for the band edges that are marked so", "program": "dft", "known_error": "In our tests on ten faces, ionisation energies were on average 0.4 eV off in HSE06 and 0.8 in r²SCAN, and up to 1.1 and 1.7 too low (MgO), and seven faces' affinities 0.3 and 0.4 eV off on average, and up to 0.9 and 1.2; the surface energy is untested."}, "notes": ["The band edges are the crystal's own, and leave out the face's states in the gap, which either side may hold.", "The cut leaves half of one plane on each side, and a face that ends in a whole plane can have very different values.", "The cut breaks 5.5 Cd–Se (2.63 to 2.64 Å) and 5.5 Mg–Se (2.56 to 2.58 Å) bonds per nm², for the two new faces together.", "The slab's two sides differ, so its energy and stress are their means, and any pair of numbers is in the order of the terminations.", "The slab is bare and stoichiometric. A learned potential (PET-OMat) chose its cut and starting positions, from which r²SCAN+rVV10 relaxed it, with its middle held. A reconstruction may have been missed.", "The remaining notes are on the crystal's structure and ground state.", "The gap in r²SCAN+rVV10 is typically 20 to 30% too narrow, by our tests."], "caution": "Some of these results are doubtful; see the notes after them.", "structure": {"cell": {"a": 4.256, "c": 20.802}, "sites": [["Mg", "3a", 0, 0, 0], ["Cd", "3a", 0, 0, 0.4979], ["Se", "3a", 0, 0, 0.3709], ["Se", "3a", 0, 0, 0.8768]], "relaxed_in": "r²SCAN+rVV10", "starting_structure": "a calculated one from the Alexandria database", "slab": {"atoms": 56, "thickness_A": 21.1, "surface_cell": {"a": 8.5, "b": 8.51, "gamma": 90.0}}}, "values": {"mean_surface_energy_J_per_m2": 0.74, "ionisation_energy_eV": [6.5, 5.77], "electron_affinity_eV": [4.65, 3.93], "ionisation_energy_hse06_eV": [6.77, 6.04], "electron_affinity_hse06_eV": [4.46, 3.73], "filled_surface_states_above_valence_top_eV": 0.34, "mean_tensile_surface_stress_averaged_over_directions_N_per_m": -0.3, "outer_atoms_move_out_from_slab_middle_A": [{"Mg": -2.42, "Cd": -1.04}, {"Mg": -1.32, "Cd": -1.25}]}, "ground_state": {"method": "r²SCAN+rVV10", "program": "dft", "energy_above_hull_meV_per_atom": 15, "magnetic_order": "none"}, "notes_on_the_results": {"notes": ["Relaxing forms new Mg–Se bonds of 2.86 Å in place of severed ones.", "It moves Mg atoms by up to 2.4 Å, so the values are of a face that has rearranged, and may no longer end as it was cut."]}, "run_times": {"this_property": ["The learned potential PET-OMat, first guess at the structure, which DFT may not use (4 atoms): 8 s on 4 vCPUs (AMD EPYC).", "The learned potential PET-OMat, screening and relaxations of candidate slabs, 4 runs (at most 128 atoms): from 48 s (1 face) to 2.5 min (12 faces) on 16 vCPUs, summing to 5.0 min.", "r²SCAN+rVV10 relaxation in a fixed cell, 6 runs (cell with vacuum): from 40 s (28 atoms, 8 k-points, 4 steps) to 95 s (56 atoms, 4 k-points, 10 steps) on 16 vCPUs, summing to 5.9 min.", "r²SCAN+rVV10 single point, 13 runs (cell with vacuum): from 29 s (28 atoms, 9 k-points) to 3.9 min (32 atoms, 78 k-points) on 16 vCPUs (Intel Xeon), summing to 17 min.", "r²SCAN+rVV10 single point, 7 runs: from 14 s (4 atoms, 108 k-points) to 3.0 min (4 atoms, 1,872 k-points) on 4 vCPUs (Intel Xeon), summing to 6.1 min.", "r²SCAN+rVV10 single point with band energies, 3 runs (cell with vacuum): from 1.7 min (40 atoms, 9 k-points, bands at 20 k-points) to 6.8 min (56 atoms, 9 k-points, bands at 20 k-points) on 16 vCPUs (Intel Xeon), summing to 11 min.", "r²SCAN+rVV10 single point with band energies, 2 runs (4 atoms, bands at 1 k-point): 9 s (64 k-points) and 10 s (108 k-points) on 4 vCPUs (Intel Xeon).", "HSE06 single point, 4 runs: from 10 s (4 atoms, 108 k-points) to 1.8 min (40 atoms, 4 k-points, cell with vacuum) on 16 vCPUs (Intel Xeon), summing to 4.1 min.", "Together these used 12 vCPU-hours.", "These runs were for 5 cuts of its faces together."]}}